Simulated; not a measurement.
{"formula": "KCdIn6", "space_group": "P4/mmm", "property": "relaxed structure and formation energy", "method": {"name": "r²SCAN", "program": "dft", "known_error": "On alloys and other crystals with few anions or none in our tests, it missed measured formation enthalpies by 0.05 eV per atom and volumes by 1.5% on average. Its competing phases and elements may have used any of our builds. Put on one zero, their energies agreed within 0.13 meV per atom in nine of ten, but about one magnetic run in fifty ended in another state."}, "notes": ["A learned potential took the relaxation's first steps, and DFT finished it. No distortion of lower symmetry was looked for, except any that an order of spins or orbitals brings, so the crystal may be unstable against one.", "The hull is built from a list of measured and predicted phases of these elements, in the same method. Most of those were relaxed by a learned potential and then loosely by DFT, which in a few left the potential's cell as it was.", "The states at the Fermi level are averaged over about 0.1 eV.", "A label such as In1 counts that element's sites, in the structure's order.", "The formation energy is relative to bcc K, hcp Cd and tetragonal In.", "Our list of phases has no other structure of this formula, so none was compared."], "values": {"formation_energy_eV_per_atom": -0.164, "energy_above_hull_meV_per_atom": 0, "cohesive_energy_eV_per_atom": 2.2, "band_gap_eV": 0.0, "states_at_fermi_level_per_eV_per_atom": 0.28, "unenhanced_sommerfeld_coefficient_mJ_per_K2_per_mol_of_atoms": 0.67, "density_g_per_cm3": 5.94, "volume_Å3_per_atom": 29.39, "magnetic_order": "none", "dimensions_of_bonding": 3, "is_polar": false, "nearest_neighbours_Å": {"In–In": 2.85, "Cd–In": 2.99, "K–In": 3.89}, "neighbours": {"K": "16 In (8 at 3.89 and 8 at 3.90 Å)", "Cd": "8 In at 2.99 Å [cube]", "In1": "5 In (1 at 2.85 and 4 at 2.97 Å) and 4 K at 3.90 Å", "In2": "7 In (2 at 2.97, 1 at 3.09 and 4 at 3.63 Å), 2 Cd at 2.99 Å and 2 K at 3.89 Å"}, "lowest_mixture_of_other_formulas": [{"formula": "KIn7", "space_group": "P4/mmm", "share_of_atoms": 0.769, "formation_energy_eV_per_atom": -0.166, "structure_is_by_analogy": true}, {"formula": "KCd13", "space_group": "Fm-3c", "share_of_atoms": 0.135, "formation_energy_eV_per_atom": -0.087, "structure_is_from": "the Materials Project"}, {"formula": "KIn4", "space_group": "I4/mmm", "share_of_atoms": 0.096, "formation_energy_eV_per_atom": -0.25, "structure_is_from": "the Materials Project"}], "energy_above_that_mixture_meV_per_atom": 0}, "structure": {"cell": {"a": 5.128, "c": 8.939}, "sites": [["K", "1a", 0, 0, 0], ["Cd", "1b", 0, 0, 0.5], ["In", "2h", 0.5, 0.5, 0.1593], ["In", "4i", 0, 0.5, 0.3272]], "relaxed_in": "r²SCAN", "before_relaxation": {"source": "a calculated one from the Alexandria database", "space_group": "P4/mmm", "cell": {"a": 5.217, "c": 9.005}, "sites": [["K", "1a", 0, 0, 0], ["Cd", "1b", 0, 0, 0.5], ["In", "2h", 0.5, 0.5, 0.1601], ["In", "4i", 0, 0.5, 0.3266]]}}, "notes_on_the_results": {"notes": ["The relaxed crystal is itself among the listed phases, one from Alexandria.", "No moments survive from a start with parallel spins."]}, "run_times": {"relaxation_and_ground_state": ["The learned potential PET-MAD, first guess at the structure, which DFT may not use (8 atoms): 10 s on 4 vCPUs (AMD EPYC).", "r²SCAN single point, 4 runs (8 atoms): from 7 s (128 k-points, light settings) to 15 s (384 k-points) on 4 vCPUs (Intel Xeon), summing to 45 s.", "r²SCAN relaxation (8 atoms, 192 k-points, 6 steps): 24 s on 4 vCPUs (Intel Xeon).", "r²SCAN single point with band energies (8 atoms, 192 k-points, bands at 108 k-points): 11 s on 16 vCPUs (Intel Xeon).", "Together these used 8.2 vCPU-minutes."]}}